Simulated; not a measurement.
{"formula": "Ti4NiSb2", "space_group": "I4/mcm", "property": "magnetic ground state among collinear orders", "method": {"name": "r²SCAN", "program": "dft", "known_error": "On metals with no moment on V to Ni or in an f shell in our tests, it told rightly whether a magnet has a net moment or is an antiferromagnet in 4 of 7, gave moments to 7 of 18 that have no magnetic order, and made weak magnets' moments several times too large. Its competing phases and elements may have used any of our builds. Put on one zero, their energies agreed within 0.13 meV per atom in nine of ten, but about one magnetic run in fifty ended in another state."}, "notes": ["The moments are spins alone, and a site's is that within a sphere whose radius is about 0.4 of its atom's shortest bond.", "The values with spin–orbit coupling rest on a further run, with no atom moved and the spins started along c. All the others leave it out.", "r²SCAN can give a metal moments that are too large, or that the real one lacks, and can choose the wrong order."], "caution": "Some of these results are doubtful; see the notes after them.", "values": {"magnetic_order": "antiferromagnetic", "kind_of_order_is_decided_in_this_method": true, "net_moment_μB_per_formula_unit": 0.0, "site_moments_μB": {"Ti": [0.5, -0.5], "Sb": [0.03, -0.03]}, "with_spin_orbit": {"sizes_of_spin_moments_μB": {"Ti": 0.5}}, "without_it_on_the_same_k_points": {"sizes_of_spin_moments_μB": {"Ti": 0.5}}, "list_of_orders": [{"order": "the ground state's order (spins opposed in none of the Ti–Ti pairs at 2.96 Å, all at 3.03 Å and all at 4.37 Å)", "energy_meV_per_magnetic_atom": -4.2}, {"order": "parallel spins (0.7 μB on Ti and 0.3 μB on Ni)", "energy_meV_per_magnetic_atom": 0}, {"order": "spins opposed in none of the Ti–Ti pairs at 2.96 Å, half at 3.03 Å and all at 4.37 Å", "energy_meV_per_magnetic_atom": 0.3}, {"order": "spins opposed in none of the Ti–Ti pairs at 2.96 Å and all at 4.37 Å (0.6 μB on only half of the Ti)", "energy_meV_per_magnetic_atom": 4.5}]}, "structure": {"cell": {"a": 10.405, "c": 4.787}, "sites": [["Ti", "16k", 0.0797, 0.2036, 0], ["Ni", "4a", 0, 0, 0.25], ["Sb", "8h", 0.1456, 0.6456, 0]], "relaxed_in": "r²SCAN", "starting_structure": "a calculated one, made by putting other elements into a structure from the Materials Project or the Crystallography Open Database and relaxing it with the learned potential PET-OMat"}, "ground_state": {"method": "r²SCAN", "program": "dft", "energy_above_hull_meV_per_atom": 41}, "notes_on_the_results": {"notes": ["By their coarse meshes of k-points, the list's energies can be several meV off.", "Spins are parallel out to 2.91 Å, and opposed in all of the Ti–Ti pairs at 3.01 Å and in none at 3.19 Å.", "This is the lowest state found from 77 collinear starts. The list's distances and energies, per Ti, are from rougher runs with fewer k-points, on the structure relaxed from parallel spins. With the two compared states relaxed and with the full k-points, this state lies 11.7 meV per Ti below parallel spins. The list leaves out further states, from +7.9 up."]}}